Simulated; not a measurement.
{"formula": "Np2Pt2In", "space_group": "P4/mbm", "property": "magnetic ground state among collinear orders", "method": {"name": "r²SCAN", "program": "dft", "known_error": "On compounds of Ce, Yb and the actinides in our tests, it told rightly whether a magnet has a net moment or is an antiferromagnet in 29 of 41, and gave moments to 30 of 43 that have no magnetic order."}, "notes": ["The moments are spins alone, and a site's is that within a sphere whose radius is about 0.4 of its atom's shortest bond.", "The values with spin–orbit coupling rest on a further run, with no atom moved and the spins started along c. All the others leave it out.", "A partly filled 5f shell has several states in r²SCAN, and a calculation can end in one that is up to 0.1 eV per atom above the lowest, with another gap and another ranking of the magnetic orders. In our tests, r²SCAN's volumes for metals with moments on uranium, plutonium or americium ran from 6% too small to 15% too large.", "The moments on neptunium are the spins alone, without the orbital moment, which opposes the spin and is usually as large or larger. The real moments on neptunium, and their order, may be quite different, and in many such metals they vanish.", "The fillings of the 5f orbitals in these states weren't compared, so some of the difference between them may not be a coupling of the spins.", "DFT can miss strong correlation in the 5f bands of neptunium, so the real states at the Fermi level may be quite different.", "r²SCAN can give a metal moments that are too large, or that the real one lacks, and can choose the wrong order."], "caution": "Some of these results are doubtful; see the notes after them.", "values": {"magnetic_order": "antiferromagnetic", "kind_of_order_is_decided_in_this_method": true, "net_moment_μB_per_formula_unit": 0.0, "site_moments_μB": {"Np": [3.54, -3.54]}, "with_spin_orbit": {"sizes_of_spin_moments_μB": {"Np": 3.34}}, "without_it_on_the_same_k_points": {"sizes_of_spin_moments_μB": {"Np": 3.54}}, "list_of_orders": [{"order": "the ground state's order (spins opposed in 1/3 of the Np–Np pairs at 3.77 Å, half at 4.07 Å and none at 5.76 Å)", "energy_meV_per_magnetic_atom": -117}, {"order": "spins opposed in 2/3 of the Np–Np pairs at 3.77 Å, all at 4.07 Å and none at 5.76 Å", "energy_meV_per_magnetic_atom": -26}, {"order": "spins opposed in all of the Np–Np pairs at 3.77 Å, half at 4.07 Å and all at 5.76 Å", "energy_meV_per_magnetic_atom": -7.8}, {"order": "spins opposed in all of the Np–Np pairs at 3.77 Å, half at 4.07 Å and none at 5.76 Å", "energy_meV_per_magnetic_atom": -3.0}, {"order": "parallel spins", "energy_meV_per_magnetic_atom": 0}]}, "structure": {"cell": {"a": 7.764, "c": 3.811}, "sites": [["Np", "4g", 0.1699, 0.6699, 0], ["Pt", "4h", 0.3676, 0.8676, 0.5], ["In", "2b", 0, 0, 0.5]], "relaxed_in": "r²SCAN", "starting_structure": "a calculated one from the Materials Project"}, "ground_state": {"method": "r²SCAN", "program": "dft", "energy_above_hull_meV_per_atom": 7}, "notes_on_the_results": {"notes": ["By their coarse meshes of k-points, the list's energies can be several meV off.", "Spins are opposed in all of the Np–Np pairs at 3.73 Å and in none at 3.81 Å.", "This is the lowest state found from 11 collinear starts. The list's distances and energies, per Np, are from rougher runs with fewer k-points, on the structure relaxed from parallel spins. With the two compared states relaxed and with the full k-points, this state lies 131 meV per Np below parallel spins. The list leaves out further states, from −1.2 up.", "In its magnetic order, a distortion shifts atoms by up to 0.07 Å, which is averaged out in the structure that is given."]}}